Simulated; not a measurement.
{"formula": "Ba3Lu4O9", "space_group": "R3", "property": "point defect", "of": {"defect": "Ba on Lu's site", "site": ["Lu", "3a", 0, 0, 0.4233]}, "method": {"name": "r²SCAN supercell at one k-point, searched from several starting structures in PBEsol, corrected for its size, and set against HSE06's band edges", "program": "VASP 6.6.1, with our DFT code for the band edges and the permittivity, and pydefect 0.10.1 for the correction", "known_error": "This sort of defect wasn't checked systematically, but donors' levels deeper than 0.1 eV were 0.4 eV from measured ones on average, and anion vacancies' 0.6 eV; formation energies were 0.5 eV off for Schottky and Frenkel pairs, nearly all in halides, and a like calculation of neutral oxygen vacancies was 0.8 eV off."}, "notes": ["Only the nearest neighbours are listed, so longer bonds may be left out. An element's sites are numbered in the order in which the structure lists them.", "The remaining notes are on the crystal's structure and ground state.", "The gap in r²SCAN is typically 20 to 30% too narrow, by our tests."], "caution": "Some of these results are doubtful; see the notes after them.", "structure": {"cell": {"a": 5.999, "c": 24.866}, "sites": [["Ba", "3a", 0, 0, 0], ["Ba", "3a", 0, 0, 0.1617], ["Ba", "3a", 0, 0, 0.5829], ["Lu", "3a", 0, 0, 0.2987], ["Lu", "3a", 0, 0, 0.4233], ["Lu", "3a", 0, 0, 0.7373], ["Lu", "3a", 0, 0, 0.8623], ["O", "9b", 0.0009, 0.5412, 0.5808], ["O", "9b", 0.0137, 0.443, 0.0247], ["O", "9b", 0.1134, 0.7646, 0.4683]], "relaxed_in": "r²SCAN", "starting_structure": "a calculated one from the Materials Project"}, "values": {"stable_charges": null, "transition_levels": null}, "ground_state": {"method": "r²SCAN", "program": "our DFT code", "energy_above_hull_meV_per_atom": 0, "magnetic_order": "none"}, "notes_on_the_results": {"notes": ["Charges from +1 to −1 were calculated, in a supercell of 64 atoms whose images lie 10.8 Å apart. There, at one mean-value k-point, away from Γ, VASP relaxed 74 defect structures with PBEsol, and then, with r²SCAN, the best at each charge that the defect held. A relaxation stops, often at its first step in the second functional, once it is predicted to gain under 4 meV more in the first or 8 meV in the second, and that gain is counted. One that runs out of steps may have up to 50 meV left. The size correction (after Kumagai and Oba) uses a static permittivity of 19 to 45 by axis. Each of three sites of Lu had its own search through the charges. The numbers here are for the site Lu2, on which the defect costs least in PBEsol at a charge of −1. Of the four sites that Lu has, only three were calculated.", "The band edges are HSE06's, by our DFT code, 5.0 eV apart. Aligned by the mean electrostatic potential, HSE06's valence-band top lies 0.93 eV below r²SCAN's, and its conduction-band bottom 0.14 eV above r²SCAN's, whose gap is 3.92 eV with the supercell's settings. Unless it is said below, a deep level stays put while those edges move, so its depth changes by that edge's shift.", "The defect's levels aren't settled, since r²SCAN puts Lu's 4f levels so high that they make much of the valence-band top, and would take a hole that belongs elsewhere.", "What follows is what came out all the same, and none of it is settled. As the Fermi level rises through the gap, the defect's charge goes from 0 to −1. (0/−1) lies 1.01 eV above the valence-band top and 3.98 eV below the conduction-band bottom: its hole traps itself on a pair of O that were 2.74 Å apart. That comes from the closed shell's own orbital, counted from the band edge, which avoids the self-interaction that spreads such a carrier. This level moves with that edge, so HSE06's shift is no part of its depth.", "At a charge of −1, it has 6 O at 2.43 to 2.72 Å, where Lu had 6 O at 2.16 to 2.35 Å. At a charge of 0 the defect has the trapped hole. It is shared by two O, which close from 2.74 to 2.36 Å and hold 40% of its orbital each.", "At a charge of +1 it can rearrange, but the best such structure that was found misses being stable by 0.01 eV where it comes nearest: it has 6 O at 2.43 to 2.65 Å, where Lu had 6 O at 2.16 to 2.35 Å, and lies 0.3 Å off the site, and one O atom has moved 1.7 Å off its site, and two O have formed a bond of 1.52 Å.", "Formation energy, not settled: 0.84 eV with the Fermi level in mid-gap (2.32 eV at the valence-band top and −1.66 eV at the conduction-band bottom), under the conditions of growth that favour the defect most, with chemical potentials, counted from the elements at 0 K, of −4.42 eV for Ba and −8.16 eV for Lu, in equilibrium with O₂ gas at 1000 K and 1 bar and solid BaO from the Materials Project. Under the conditions that favour it least, it costs 2.65 eV more. Where the energy is below zero, the defect would form until it had moved the Fermi level.", "At a charge of 0 the defect can capture an electron from the conduction-band bottom, which frees 3.98 eV. Its luminescence isn't settled, since its levels aren't, so these numbers are only for information. The atoms then move, by 4.6 amu^½ Å in mass-weighted distance, and give 1.19 eV to phonons, so the emission peaks at 2.79 eV. Of that relaxation, 0.39 eV is the correction for the cell's size, mostly for the ions' polarisation beyond it. The motion and its forces are only those within the cell. By the forces that set off that motion, the phonons' mean energy is 51 meV, and so the Huang–Rhys factor is 23. That makes the band 0.58 eV wide at half its height in the cold, and 0.67 eV at 300 K. The two states' parabolas cross 1.6 eV up, which is the classical barrier to capture without light. Any error in HSE06's gap passes into these energies.", "The levels on the other sites are only for information, and are from r²SCAN's energies, counted from HSE06's valence-band top. On Lu4 it costs 0.55 eV more in mid-gap, and has (+1/0) at 0.45 eV; (0/−1) at 1.29 eV, though that isn't settled. On Lu1 it costs 1.00 eV more in mid-gap, and has (+1/0) at 1.03 eV; (0/−1) at 1.13 eV, though that isn't settled. On Lu4 and Lu1 the levels aren't settled, since r²SCAN puts Lu's 4f levels so high that they make much of the valence-band top, and would take a hole that belongs elsewhere. So a lower state on another site may have been missed."]}, "run_times": {"this_property": ["Our DFT code, r²SCAN single point (16 atoms, 49 k-points): 20 s on 4 vCPUs (Intel Xeon Platinum 8124M).", "Our DFT code, HSE06 single point with band energies (16 atoms, 25 k-points, bands at 5 k-points): 68 s on 16 vCPUs (AMD EPYC).", "Our DFT code, r²SCAN single point with band energies (16 atoms, 81 k-points, bands at 4 k-points): 38 s on 4 vCPUs (Intel Xeon Platinum 8175M).", "Our DFT code, r²SCAN DFPT Γ-point phonons, permittivity and Born charges with their ground state (16 atoms, 49 k-points, further k-points of its own for the field's response): 44 s on 16 vCPUs (AMD EPYC).", "pydefect, finite-size charge corrections, 95 runs: 2 to 5 s each on 4 vCPUs, summing to 4.0 min.", "Its runs, timed or not, include those on the perfect crystal, and any on an element, but not those behind its hull of competing phases."]}}